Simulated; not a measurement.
{"formula": "K2CuNbSe4", "space_group": "Fddd", "property": "large polarons", "method": {"name": "r²SCAN+rVV10, by Fröhlich's model and Feynman's solution of it, from the band masses, the Born charges and the vibrations at Γ, with the response to a field in r²SCAN", "program": "dft", "known_error": "In our tests on six simple semiconductors and halides, the electrons' coupling lay within 20% of the value that follows from measurements in five (listed by Devreese, arXiv:cond-mat/0004497) and was half of it in CuCl (whose measured phonon we took from memory), and holes, edges of d or f bands and compounds of Pb, Bi or Po weren't tested."}, "notes": ["Spin–orbit coupling is left out. Where an edge is made of the levels of Se, other than s levels, it can change that carrier's mass severalfold, and the other values change with the mass.", "Masses are in electron masses, at the polar phonons' energy from each band edge, and α is the Fröhlich coupling. The model leaves out short-range forces, which can trap a carrier whatever its α.", "Here k is in the reciprocal vectors of the cell that is given.", "The remaining notes are on the crystal's structure and ground state.", "r²SCAN+rVV10 puts Cu's and Ag's filled d levels too high, so such a compound's gap is typically 0.6 to 1.1 eV too narrow, and can close."], "structure": {"origin_choice": 2, "cell": {"a": 5.709, "b": 13.387, "c": 23.793}, "sites": [["K", "16g", 0.125, 0.125, 0.4451], ["Cu", "8a", 0.125, 0.125, 0.125], ["Nb", "8b", 0.125, 0.125, 0.625], ["Se", "32h", 0.1213, 0.2707, 0.9327]], "relaxed_in": "r²SCAN+rVV10", "starting_structure": "a calculated one from the Materials Project"}, "values": {"electron_frohlich_coupling": 3.11, "electron_polaron_binding_meV": 53, "electron_polaron_mass_m_e": 3.4, "hole_frohlich_coupling": 3.81, "hole_polaron_binding_meV": 66, "hole_polaron_mass_m_e": null, "mean_longitudinal_polar_phonon_meV": 17}, "ground_state": {"method": "r²SCAN+rVV10", "program": "dft", "energy_above_hull_meV_per_atom": 0, "magnetic_order": "none"}, "notes_on_the_results": {"notes": ["ε∞ is 5.06 and ε₀ is 8.08, and 1/ε∞ − 1/ε₀, as a mean over directions, is 0.0756. The longitudinal polar modes that screen most lie between 12 and 41 meV. One mean stands for them only roughly.", "Electrons, at a point near k = (0, 0, 0.67): the conductivity mass is 1.5, and α uses ⟨√m⟩² = 1.8, over 2 bands. Summed over the polar modes, α is 3.11, and with a mean phonon of 16 meV the length √(ħ/2mω) is 11.4 Å. The polaron is bound by 53.4 meV, and its mass is 3.4. With the band's anisotropy, the coupling adds to the polaron's mass, to first order, as α = 3.84 would in a round band. The bands' mixing, which is left out, would make the polaron heavier. By direction and band, the masses run from about 0.75 to 17 or more, so one mass stands for them only roughly.", "Holes, at a point near k = (0.47, 0, 0): the conductivity mass is 1.8, and α uses ⟨√m⟩² = 2.6. Summed over the polar modes, α is 3.81, and with a mean phonon of 16 meV the length √(ħ/2mω) is 9.4 Å. The polaron is bound by 66.0 meV, and its mass is 5.6. With the band's anisotropy, the coupling adds to the polaron's mass, to first order, as α = 4.93 would in a round band. By direction and band, the masses run from about 0.81 to 17 or more, so one mass stands for them only roughly. The band is no ellipsoid, and by a rough estimate its warping could change the polaron's mass by over a fifth. So the polaron's mass counts as no value.", "Each band within 0.12 eV of an edge is calculated out to 0.4 Å⁻¹ from it, and interpolated smoothly between the calculated directions. The conductivity mass is from the carriers' mean squared speed in those bands, by Boltzmann's weights. Their kT is set to two fifths of the phonons' energy, so that a parabolic band's current would be carried at that energy.", "For the coupling and the range of masses, a band is taken as a parabola in each direction, which understates α and the polaron's mass where it flattens further out. Where it doesn't reach the phonons' energy, the parabola is fitted where it comes nearest to that, and is rough. In the coupling, a split-off band counts by its Boltzmann factor at 300 K, or is left out if it's over 0.04 eV away and flat in some direction. A polaron's mass is the conductivity mass times the factor that Feynman's whole solution gives for the ellipsoid that best fits its band."]}, "run_times": {"this_property": ["r²SCAN+rVV10 finite-difference Γ-point phonons with their ground state (16 atoms, 40 k-points): 3.7 min on 16 vCPUs (Intel Xeon).", "r²SCAN DFPT permittivity and Born charges with their ground state (16 atoms, 40 k-points, further k-points of its own for the field's response): 21 s on 16 vCPUs (AMD EPYC).", "r²SCAN+rVV10 single point with band energies, 2 runs (16 atoms, 20 k-points): 17 s (bands at 106 k-points) and 23 s (bands at 99 k-points) on 16 vCPUs.", "r²SCAN+rVV10 single point with band energies, 3 runs (16 atoms, 20 k-points, bands at 1 k-point): 9 to 12 s each on 4 vCPUs (AMD EPYC), summing to 31 s.", "Together these used 78 vCPU-minutes."]}}